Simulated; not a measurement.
{"case": "Te in place of As or P at the interface of In₀.₅Ga₀.₅As on InP(001)", "method": "The results below are calculated by density functional theory, and not measured. Each follows the name of its functional. The learned potential PET-MAD relaxed 72 starting structures. From its lowest and displacements of the best, r²SCAN in our DFT code (PAW, 500 eV, Gaussian smearing of 0.1 eV) relaxed 18 to 0.02 eV/Å on a shifted 3×3 k-mesh, and gave the listed sites' values on 7×7. The cell keeps the clean superlattice's size. HSE06, also in our DFT code, ran on the whole cell at r²SCAN's structures. Its value is its difference from r²SCAN on 2×2, added to r²SCAN's. Taking that on 2×2 with another shift instead moves the energies and shifts that are given by up to 0.02 eV. For 1 of HSE06's sites our DFT code warned that a state with a gap or unpaired electrons might lie lower, which wasn't pursued. Band edges are the bulk crystal's in the same functional, placed in the cell by the potential at its atoms. For the lower density, only each region's lowest site, and any undistorted rival of a distorted one, were relaxed again by r²SCAN in a wider cell, with spin where they had it and values on 4×4. The meshes leave a change of under about 0.03 eV between the densities unresolved. A site has spin only where a moment is given. Nothing has spin–orbit coupling.", "check_against_measurements": "Eight partition energies, of B, P and As between Si or Ge and SiGe and of Be and Zn at junctions on GaAs and InP, were compared with values worked out from measured concentrations, after scaling to the measured alloy where that differed. r²SCAN had the preferred side right in all eight and missed them by 0.05 eV (root mean square), and HSE06 by 0.07 eV, against 0.12 eV for guessing no preference. Arsenic was tested only against Ge, and the values on Si are means over two ordered alloys, of which that with 25% Ge gave P no preference. No measurement tested the segregation energies to the interface itself, the shifts, the offsets, any interstitial, any other dopant or host, or any other sort of junction.", "numerical_checks": "In 13 cases at such junctions, r²SCAN single points in VASP came within 0.02 eV of our DFT code's for one segregation energy each and any shift, and a finer k-mesh moved those by up to 0.02 eV. A longer search found no lower site for that energy. In eight more, with Li, Na, Cu, Br, Tl, Pb, Sc and Cd, r²SCAN in VASP came within 0.03 eV.", "limits": "This is one ordered interface at 0 K, with one dopant atom in each cell. It has no steps, dislocations, vacancies, clusters or second phases, which can dominate a real sample, and nothing tests whether so much of the dopant would dissolve.", "interface": "Calculated figures here are r²SCAN's, unless another method is named. The cell is a coherent (001) superlattice of 28 Å of InP and 31 Å of In₀.₅Ga₀.₅As, in the zinc-blende structure, at r²SCAN's lattice constant of InP (a = 5.907 Å). The In₀.₅Ga₀.₅As is stretched by 0.3% in the plane. The In₀.₅Ga₀.₅As is an ordered stand-in for the random alloy, in which every As has two In and two Ga neighbours. Its cations have the CuAu order, along an axis in the interface's plane. At both interfaces the InP ends in In, which bonds to As. The atoms and the period were relaxed in r²SCAN from the ideal lattice's sites. No intermixed or stepped interface was tried, and there are no dislocations.", "definitions": "The segregation energy is that of the cell with Te on the lowest site found at the interface, less that with it on the lowest found in one side's interior, both in place of As or P. It is negative where the dopant prefers the interface, which reaches from about 5.4 Å under the boundary to 3.0 Å over it. The boundary is the height at which InP, below, meets In₀.₅Ga₀.₅As. The energies in sites count from that lowest site at the interface. Every cell is neutral and has one dopant, so in an interior too the dopants form a sheet. Its carriers can pass to the other side, 1 to 2 nm away, so that reference isn't a bulk crystal's at a set Fermi level. The shift is the rise that the dopant gives to the bands of In₀.₅Ga₀.₅As against those of InP, from the electrostatic potential at each side's deep atoms, followed along its slope to the boundary. Only one of the cell's two interfaces is doped. An offset is the edge of In₀.₅Ga₀.₅As less that of InP. Sites that replace different atoms are compared at the chemical potentials that the crystals InP, InAs and GaAs set. It wasn't tried in place of In or Ga or as an interstitial, where it may lie lower.", "dopant_density_in_1e14_per_cm2": 1.43, "segregation_energy_eV": {"from the interior of InP": {"r2SCAN": -0.11, "HSE06": -0.12}, "from the interior of In₀.₅Ga₀.₅As": {"r2SCAN": 0.09, "HSE06": 0.06}}, "band_offset_shift_eV": {"r2SCAN": null, "HSE06": null}, "lowest_site_at_the_interface": {"relaxed_in": "r2SCAN", "place": "the first atomic layer of In₀.₅Ga₀.₅As", "sort": "in place of As", "height_over_the_boundary_A": 0.8, "neighbours": "1 Ga at 2.73 Å and 3 In at 2.86 to 2.87 Å", "replaces_atom": 77}, "partition_energy_eV": {"inside In₀.₅Ga₀.₅As less inside InP": {"r2SCAN": -0.2, "HSE06": -0.18}}, "band_offsets_eV": {"r2SCAN": {"clean": {"valence": 0.36, "conduction": -0.4}}, "HSE06": {"clean": {"valence": 0.4, "conduction": -0.36}}}, "at_a_lower_density_in_r2SCAN": {"dopant_density_in_1e14_per_cm2": 0.72, "segregation_energy_eV": {"from the interior of InP": -0.06, "from the interior of In₀.₅Ga₀.₅As": 0.08}, "band_offset_shift_eV": null, "neighbours_at_the_interface": "1 Ga at 2.73 Å and 3 In at 2.85 to 2.86 Å"}, "sites": [{"relaxed_in": "r2SCAN", "place": "the interior of InP", "sort": "in place of P", "height_over_the_boundary_A": -14.1, "neighbours": "4 In at 2.87 Å", "replaces_atom": 37, "counts_as_the_interface": false, "energy_eV": {"r2SCAN": 0.11, "HSE06": 0.12}}, {"relaxed_in": "r2SCAN", "place": "the sixth atomic layer of InP", "sort": "in place of P", "height_over_the_boundary_A": -8.2, "neighbours": "4 In at 2.87 Å", "replaces_atom": 53, "counts_as_the_interface": false, "energy_eV": {"r2SCAN": 0.1}}, {"relaxed_in": "r2SCAN", "place": "the fourth atomic layer of InP", "sort": "in place of P", "height_over_the_boundary_A": -5.2, "neighbours": "4 In at 2.87 to 2.88 Å", "replaces_atom": 61, "counts_as_the_interface": true, "energy_eV": {"r2SCAN": 0.07}, "band_offset_shift_eV": {"r2SCAN": null}}, {"relaxed_in": "r2SCAN", "place": "the second atomic layer of InP", "sort": "in place of P", "height_over_the_boundary_A": -2.2, "neighbours": "4 In at 2.85 to 2.88 Å", "replaces_atom": 69, "counts_as_the_interface": true, "energy_eV": {"r2SCAN": 0.03, "HSE06": 0.03}, "band_offset_shift_eV": {"r2SCAN": null, "HSE06": null}}, {"relaxed_in": "r2SCAN", "place": "the first atomic layer of In₀.₅Ga₀.₅As", "sort": "in place of As", "height_over_the_boundary_A": 0.8, "neighbours": "1 Ga at 2.73 Å and 3 In at 2.86 to 2.87 Å", "replaces_atom": 77, "counts_as_the_interface": true, "energy_eV": {"r2SCAN": 0.0, "HSE06": 0.0}, "band_offset_shift_eV": {"r2SCAN": null, "HSE06": null}}, {"relaxed_in": "r2SCAN", "place": "the interior of In₀.₅Ga₀.₅As", "sort": "in place of As", "height_over_the_boundary_A": 15.4, "neighbours": "2 Ga at 2.73 to 2.74 Å and 2 In at 2.85 Å", "replaces_atom": 117, "counts_as_the_interface": false, "energy_eV": {"r2SCAN": -0.09, "HSE06": -0.06}}], "change_in_an_electrons_potential_energy": {"about": "In r²SCAN, with the dopant on that lowest site: the median over the other atoms in slices of 4 Å, against the deep atoms of InP.", "height_over_the_boundary_A": [-26, -22, -19, -14, -10, -6, -2, 2, 6, 10, 14, 18, 22, 26, 29], "eV": [0.15, 0.11, 0.06, -0.01, -0.1, -0.21, -0.37, -0.35, -0.16, -0.01, 0.1, 0.15, 0.17, 0.18, 0.17]}, "why_null": ["For r²SCAN's shift, HSE06's shift, the lower density's shift and a shift in sites: the doped cell has a partly filled band or bent bands, so that the shift depends on where it's read."], "structures": {"about": "Cartesian positions in Å, both relaxed in r²SCAN. The doped one has the lowest site at the interface, and began from PET-MAD's relaxed structure. Atoms count from 1.", "cell": [[8.3534, 0.0, 0.0], [0.0, 8.3534, 0.0], [0.0, 0.0, 59.037]], "boundary_z": 28.12, "clean": ["In 0.000 0.000 0.768", "In 4.177 4.177 0.768", "In 4.176 0.000 0.716", "In 0.000 4.177 0.716", "P 2.101 0.021 2.221", "P 6.277 4.197 2.221", "P 6.252 -0.022 2.221", "P 2.076 4.154 2.221", "In 2.088 2.088 3.721", "In 6.265 6.264 3.720", "In 2.088 6.264 3.679", "In 6.265 2.088 3.679", "P 4.186 2.090 5.176", "P 0.010 6.267 5.176", "P 4.166 6.262 5.176", "P -0.011 2.085 5.176", "In 0.000 -0.001 6.656", "In 4.176 4.176 6.656", "In 4.176 -0.001 6.651", "In 0.000 4.176 6.650", "P 2.089 0.001 8.130", "P 6.266 4.178 8.130", "P 6.264 -0.003 8.130", "P 2.087 4.174 8.130", "In 2.088 2.087 9.609", "In 6.265 6.264 9.609", "In 2.088 6.264 9.604", "In 6.264 2.088 9.604", "P 4.177 2.088 11.083", "P 0.001 6.264 11.083", "P 4.175 6.264 11.083", "P -0.002 2.087 11.083", "In -0.001 -0.001 12.560", "In 4.176 4.176 12.560", "In 4.176 -0.001 12.560", "In 0.000 4.176 12.560", "P 2.088 -0.001 14.037", "P 6.264 4.176 14.037", "P 6.265 -0.001 14.037", "P 2.088 4.176 14.037", "In 2.088 2.088 15.514", "In 6.264 6.264 15.514", "In 2.088 6.264 15.514", "In 6.264 2.088 15.514", "P 4.176 2.087 16.990", "P -0.001 6.263 16.990", "P 4.176 6.265 16.990", "P 0.000 2.089 16.990", "In -0.001 -0.001 18.465", "In 4.176 4.176 18.465", "In 4.176 -0.001 18.469", "In -0.001 4.176 18.469", "P 2.085 -0.002 19.944", "P 6.262 4.175 19.944", "P 6.267 0.001 19.944", "P 2.090 4.178 19.944", "In 2.087 2.088 21.418", "In 6.264 6.265 21.418", "In 2.088 6.265 21.423", "In 6.264 2.088 21.423", "P 4.173 2.078 22.897", "P -0.004 6.255 22.897", "P 4.178 6.275 22.898", "P 0.002 2.098 22.898", "In -0.001 0.000 24.353", "In 4.175 4.177 24.353", "In 4.176 0.000 24.395", "In -0.001 4.177 24.395", "P 2.066 -0.012 25.853", "P 6.242 4.165 25.853", "P 6.285 0.013 25.853", "P 2.109 4.189 25.853", "In 2.088 2.089 27.306", "In 6.264 6.266 27.306", "In 2.088 6.266 27.358", "In 6.265 2.089 27.358", "As 4.150 1.977 28.914", "As -0.026 6.154 28.914", "As 4.202 6.379 28.914", "As 0.026 2.202 28.914", "In -0.002 0.001 30.340", "In 4.175 4.178 30.341", "Ga 4.175 0.001 30.397", "Ga -0.001 4.178 30.397", "As 2.157 -0.106 31.833", "As 6.334 4.071 31.833", "As 6.193 0.108 31.834", "As 2.017 4.284 31.834", "In 2.087 2.089 33.274", "In 6.263 6.266 33.274", "Ga 2.087 6.266 33.320", "Ga 6.264 2.090 33.320", "As 4.248 2.003 34.763", "As 0.071 6.180 34.763", "As 4.103 6.353 34.763", "As -0.073 2.176 34.763", "In -0.001 0.001 36.225", "In 4.175 4.178 36.225", "Ga 4.176 0.001 36.231", "Ga -0.001 4.178 36.231", "As 2.169 -0.085 37.693", "As 6.346 4.092 37.693", "As 6.182 0.087 37.693", "As 2.005 4.264 37.694", "In 2.087 2.089 39.156", "In 6.264 6.266 39.156", "Ga 2.087 6.266 39.161", "Ga 6.264 2.089 39.162", "As 4.258 2.006 40.624", "As 0.081 6.183 40.624", "As 4.094 6.350 40.624", "As -0.083 2.173 40.624", "In -0.001 0.001 42.090", "In 4.176 4.178 42.090", "Ga 4.175 0.001 42.090", "Ga -0.001 4.178 42.090", "As 2.171 -0.082 43.555", "As 6.347 4.094 43.555", "As 6.181 0.084 43.555", "As 2.004 4.261 43.555", "In 2.088 2.089 45.021", "In 6.264 6.266 45.021", "Ga 2.088 6.266 45.021", "Ga 6.265 2.089 45.021", "As 4.260 2.006 46.486", "As 0.083 6.183 46.486", "As 4.093 6.348 46.487", "As -0.084 2.171 46.487", "In -0.001 0.000 47.954", "In 4.176 4.177 47.954", "Ga 4.176 0.000 47.950", "Ga -0.001 4.177 47.950", "As 2.174 -0.081 49.417", "As 6.350 4.095 49.417", "As 6.178 0.083 49.417", "As 2.002 4.259 49.417", "In 2.088 2.089 50.886", "In 6.265 6.266 50.885", "Ga 2.088 6.265 50.879", "Ga 6.265 2.089 50.880", "As 4.263 2.015 52.348", "As 0.086 6.192 52.348", "As 4.090 6.338 52.348", "As -0.087 2.161 52.348", "In 0.000 0.000 53.837", "In 4.177 4.176 53.837", "Ga 4.176 0.000 53.791", "Ga 0.000 4.176 53.791", "As 2.195 -0.071 55.278", "As 6.372 4.106 55.278", "As 6.158 0.070 55.277", "As 1.981 4.247 55.277", "In 2.088 2.088 56.770", "In 6.265 6.265 56.770", "Ga 2.088 6.264 56.714", "Ga 6.265 2.088 56.714", "As 4.289 2.114 58.197", "As 0.112 6.291 58.197", "As 4.064 6.239 58.197", "As -0.112 2.062 58.197"], "doped": ["In 0.005 0.001 0.834", "In 4.182 4.177 0.834", "In 4.182 0.001 0.779", "In 0.005 4.177 0.779", "P 2.106 0.022 2.281", "P 6.283 4.199 2.281", "P 6.257 -0.021 2.281", "P 2.080 4.156 2.281", "In 2.093 2.089 3.774", "In 6.269 6.266 3.774", "In 2.093 6.266 3.731", "In 6.269 2.089 3.731", "P 4.191 2.092 5.224", "P 0.015 6.268 5.225", "P 4.170 6.263 5.225", "P -0.006 2.086 5.224", "In 0.003 0.001 6.697", "In 4.180 4.177 6.697", "In 4.180 0.001 6.691", "In 0.003 4.177 6.691", "P 2.093 0.003 8.166", "P 6.270 4.179 8.166", "P 6.267 -0.002 8.166", "P 2.090 4.175 8.166", "In 2.091 2.089 9.638", "In 6.268 6.266 9.637", "In 2.091 6.266 9.633", "In 6.267 2.089 9.634", "P 4.180 2.089 11.109", "P 0.003 6.266 11.107", "P 4.178 6.265 11.107", "P 0.001 2.089 11.108", "In 0.002 0.000 12.577", "In 4.178 4.178 12.577", "In 4.178 0.000 12.577", "In 0.002 4.178 12.577", "P 2.090 -0.001 14.049", "P 6.267 4.178 14.049", "P 6.266 -0.001 14.049", "P 2.090 4.178 14.049", "In 2.089 2.089 15.517", "In 6.266 6.265 15.521", "In 2.089 6.265 15.520", "In 6.266 2.089 15.516", "P 4.177 2.089 16.989", "P 0.001 6.264 16.995", "P 4.177 6.266 16.993", "P 0.001 2.089 16.989", "In 0.000 0.003 18.460", "In 4.177 4.175 18.459", "In 4.177 0.003 18.460", "In 0.000 4.173 18.462", "P 2.088 0.004 19.934", "P 6.264 4.172 19.935", "P 6.265 0.006 19.934", "P 2.090 4.173 19.935", "In 2.088 2.089 21.410", "In 6.258 6.266 21.391", "In 2.095 6.266 21.395", "In 6.266 2.089 21.413", "P 4.175 2.079 22.893", "P -0.003 6.265 22.861", "P 4.178 6.270 22.877", "P 0.002 2.098 22.893", "In 0.000 -0.011 24.332", "In 4.176 4.179 24.338", "In 4.176 -0.008 24.372", "In -0.001 4.200 24.354", "P 2.069 -0.040 25.843", "P 6.252 4.204 25.836", "P 6.284 -0.020 25.842", "P 2.099 4.227 25.834", "In 1.911 2.099 27.187", "In 6.286 6.265 27.350", "In 2.078 6.266 27.397", "In 6.445 2.097 27.237", "Te 4.152 1.991 28.957", "As -0.019 6.144 28.971", "As 4.206 6.388 28.953", "As 0.030 2.194 28.993", "In 0.007 -0.026 30.415", "In 4.189 4.349 30.573", "Ga 4.188 -0.166 30.635", "Ga 0.008 4.187 30.482", "As 2.126 -0.128 31.972", "As 6.369 4.059 31.964", "As 6.238 0.097 31.966", "As 1.996 4.286 31.971", "In 2.099 2.080 33.411", "In 6.288 6.254 33.424", "Ga 2.087 6.254 33.484", "Ga 6.271 2.080 33.471", "As 4.254 1.992 34.897", "As 0.080 6.173 34.920", "As 4.118 6.355 34.898", "As -0.060 2.179 34.898", "In 0.010 0.007 36.369", "In 4.186 4.174 36.358", "Ga 4.187 -0.005 36.382", "Ga 0.011 4.170 36.388", "As 2.177 -0.090 37.833", "As 6.350 4.085 37.831", "As 6.195 0.091 37.833", "As 2.023 4.263 37.832", "In 2.099 2.087 39.292", "In 6.274 6.264 39.288", "Ga 2.098 6.264 39.302", "Ga 6.275 2.089 39.304", "As 4.268 2.003 40.757", "As 0.089 6.178 40.754", "As 4.106 6.351 40.756", "As -0.070 2.175 40.757", "In 0.009 -0.001 42.214", "In 4.187 4.178 42.216", "Ga 4.187 0.000 42.221", "Ga 0.010 4.177 42.221", "As 2.180 -0.084 43.677", "As 6.357 4.093 43.679", "As 6.193 0.085 43.679", "As 2.016 4.262 43.678", "In 2.097 2.089 45.137", "In 6.274 6.265 45.138", "Ga 2.098 6.266 45.140", "Ga 6.275 2.089 45.140", "As 4.268 2.006 46.599", "As 0.092 6.183 46.600", "As 4.103 6.348 46.600", "As -0.074 2.172 46.600", "In 0.009 0.001 48.061", "In 4.185 4.177 48.061", "Ga 4.185 0.001 48.057", "Ga 0.009 4.177 48.057", "As 2.182 -0.082 49.520", "As 6.359 4.095 49.520", "As 6.188 0.083 49.520", "As 2.011 4.259 49.520", "In 2.096 2.089 50.982", "In 6.273 6.266 50.982", "Ga 2.096 6.266 50.977", "Ga 6.273 2.089 50.977", "As 4.271 2.017 52.440", "As 0.094 6.193 52.440", "As 4.098 6.338 52.441", "As -0.079 2.161 52.440", "In 0.007 0.001 53.924", "In 4.184 4.177 53.924", "Ga 4.184 0.001 53.877", "Ga 0.007 4.177 53.876", "As 2.202 -0.069 55.359", "As 6.379 4.107 55.359", "As 6.164 0.071 55.360", "As 1.988 4.247 55.359", "In 2.094 2.089 56.847", "In 6.271 6.266 56.847", "Ga 2.094 6.266 56.789", "Ga 6.271 2.089 56.789", "As 4.295 2.116 58.268", "As 0.119 6.292 58.268", "As 4.070 6.239 58.268", "As -0.107 2.062 58.268"]}, "run_times": ["r²SCAN relaxation in our DFT code, 19 runs (160 atoms): 236 to 797 s each on 16 vCPUs (AMD EPYC).", "search of the dopant's sites with the learned potential PET-MAD (160 atoms): 100 s on 16 vCPUs (Intel Xeon).", "r²SCAN single point in our DFT code, 12 runs (2 to 160 atoms): 6 to 124 s each on 16 vCPUs (AMD EPYC).", "r²SCAN single point in our DFT code, 13 runs (160 atoms): 224 to 530 s each on 32 vCPUs (AMD EPYC).", "HSE06 single point in our DFT code, 10 runs (160 atoms): 180 to 271 s each on 32 vCPUs (AMD EPYC).", "HSE06 single point in our DFT code, 2 runs (2 atoms): 7 to 9 s each on 16 vCPUs (AMD EPYC).", "r²SCAN relaxation in our DFT code, 4 runs (320 atoms): 201 to 534 s each on 32 vCPUs (AMD EPYC).", "r²SCAN single point in our DFT code, 4 runs (320 atoms): 320 to 1,185 s each on 60 vCPUs (AMD EPYC, Intel Xeon).", "r²SCAN band edges of a bulk crystal in our DFT code, 4 runs (2 to 8 atoms): 5 to 19 s each on 16 vCPUs (AMD EPYC).", "HSE06 band edges of a bulk crystal in our DFT code, 2 runs (2 to 8 atoms): 9 to 37 s each on 16 vCPUs (AMD EPYC)."]}